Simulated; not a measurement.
{"formula": "Li6Be3(BO3)4", "space_group": "P-1", "property": "refractive index and optical absorption", "method": {"name": "r²SCAN by independent particles, moved to HSE06's gap, without excitons, local fields, phonons or spin–orbit coupling", "program": "dft", "known_error": "In our tests on 54 crystals with direct gaps over 1.2 eV, it missed the refractive index measured below the gap by 3% on average, while Abbe numbers were about a quarter too high, and absorption near the edge was often only half the measured."}, "notes": ["The onsets share the error of HSE06's gap. In our tests on 19 crystals other than halides to which it gave over 6 eV, HSE06 missed the measured gap, mostly an edge of absorption, by 0.65 eV on average, and was usually too narrow.", "The remaining notes are on the crystal's structure and ground state.", "The gap in r²SCAN is typically 20 to 30% too narrow, by our tests."], "values": {"refractive_index_at_long_wavelengths": 1.58, "electronic_permittivity": 2.5, "refractive_index_at_589_nm": 1.59, "refractive_index_at_589_nm_by_polarisation": {"at 37° from b": 1.56, "along a": 1.61, "at 18° from c": 1.62}, "birefringence_at_long_wavelengths": 0.056, "birefringence_at_589_nm": 0.057, "abbe_number": 82, "onset_of_direct_absorption_at_1_per_μm_eV": 8.14, "onset_above_band_gap_eV": 0.67, "onset_of_direct_absorption_at_10_per_μm_eV": 8.93, "direct_absorption_at_589_nm_per_μm": 0, "efficiency_of_an_ideal_solar_cell_0.5_μm_thick_by_direct_absorption_percent": 0.0}, "structure": {"cell": {"a": 4.647, "b": 8.99, "c": 11.304, "alpha": 105.11, "beta": 101.41, "gamma": 103.43}, "sites": [["Li", "2i", 0.1098, 0.122, 0.4206], ["Li", "2i", 0.2073, 0.6187, 0.1651], ["Li", "2i", 0.2293, 0.9171, 0.2175], ["Li", "2i", 0.2618, 0.1012, 0.0655], ["Li", "2i", 0.2917, 0.3803, 0.5426], ["Li", "2i", 0.3669, 0.5457, 0.811], ["Be", "2i", 0.1565, 0.7344, 0.9394], ["Be", "2i", 0.2699, 0.1881, 0.7044], ["Be", "2i", 0.3542, 0.7267, 0.6462], ["B", "2i", 0.1781, 0.3872, 0.2996], ["B", "2i", 0.2462, 0.9404, 0.8097], ["B", "2i", 0.2753, 0.7937, 0.4224], ["B", "2i", 0.2859, 0.3016, 0.9369], ["O", "2i", 0.0146, 0.7229, 0.0571], ["O", "2i", 0.0186, 0.3297, 0.3765], ["O", "2i", 0.0218, 0.1978, 0.584], ["O", "2i", 0.034, 0.4185, 0.1939], ["O", "2i", 0.1179, 0.0299, 0.7441], ["O", "2i", 0.1428, 0.9042, 0.9083], ["O", "2i", 0.3627, 0.3448, 0.836], ["O", "2i", 0.4001, 0.8096, 0.3244], ["O", "2i", 0.4462, 0.7668, 0.5241], ["O", "2i", 0.4864, 0.8899, 0.7768], ["O", "2i", 0.4944, 0.4156, 0.3299], ["O", "2i", 0.495, 0.279, 0.0288]], "relaxed_in": "r²SCAN", "starting_structure": "a measured one from the Crystallography Open Database"}, "ground_state": {"method": "r²SCAN", "program": "dft", "energy_above_hull_meV_per_atom": 0, "magnetic_order": "none"}, "notes_on_the_results": {"notes": ["Every transition is moved up by 1.21 eV, which makes the least direct gap 7.63 eV, as in HSE06. The band gap in HSE06 is 7.47 eV, and without phonons nothing is absorbed between the two.", "The transition across r²SCAN's least direct gap, at Γ, is forbidden or nearly so: its Kane energy 2|p|²/m is under 0.01 eV. The first transition at that point whose mean Kane energy is 1 eV or more lies 0.53 eV higher.", "Direct absorption that is under 1 per μm, but can still matter in a thick piece, begins at the least direct gap of 7.63 eV.", "Some polarisation reaches 1 per μm at 8.00 eV, and at 8.53 eV all of them do, a spread of 0.53 eV. The first polarisation lies at 28° from c and the last at 38° from b, 89° apart.", "Up to 15 eV, the mean ε₂, smoothed, has a peak of 3.0 at 11.2 eV."]}, "run_times": {"this_property": ["HSE06 single point with band energies (50 atoms, 16 k-points, bands at 4 k-points): 50 s on 16 vCPUs (AMD EPYC).", "r²SCAN single point with independent-particle optics, 2 runs (50 atoms, 48 k-points): 25 s (1 k-point for the optics, 82 empty bands) and 10 min (117 empty bands) on 16 vCPUs (AMD EPYC).", "Together these used 3.1 vCPU-hours."]}}